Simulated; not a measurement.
{"subject": "Diffusion of one Bi adatom on bare WC(0001), ending in W", "series": ["Adatoms on bare WC(0001), ending in W, in which the adatom changes", "Bi adatoms on bare faces of compounds and semiconductors, in which the substrate changes"], "substrate": "The cell has W₄₈C₃₆ and one adatom, in 10.07 × 10.07 Å at 120°, and is 24.0 Å high. The slab was cut from the bulk crystal, with 7 atomic layers, and W outermost on both sides. The lowest 3 are held at the bulk's places. Its lattice constants are r²SCAN+rVV10's. The clean slab was relaxed in each semilocal method, also from one random shake, which found nothing lower by over 0.02 eV.", "method": {"r²SCAN+rVV10": "Plane-wave PAW in the DFT code, with a cutoff of 450 eV (the middle of a smooth one), 3 × 3 k-points centred on Γ, Gaussian smearing of 0.15 eV extrapolated to zero, and a dipole correction. Sites and saddles were run without spin, unless a test of each found a lower magnetic state. Each site and saddle is converged to 0.03 eV/Å on DFT's own forces, and each saddle's DFT curvature along its path is negative or nearly zero, unless a doubt says otherwise. Forces had an SCF tolerance of 1e-6 eV an atom, which is looser than the default. Each energy had the default, and the program's search for lower electronic states.", "rev-vdW-DF2": "Converged in the same way in the same cell, with a cutoff of 420 eV. Its points began at r²SCAN+rVV10's, and it had no search of its own for other sites or paths.", "RPBE": "Converged in the same way in the same cell, with a cutoff of 420 eV. Its points began at r²SCAN+rVV10's, and it had no search of its own for other sites or paths.", "search": "The learned potential PET-MAD-S v1.6.0 and then PET-OMAD-S v1.0.0, corrected to this case's 16 r²SCAN+rVV10 points, proposed the structures. From 6 unlike places it found 1 site and traced 2 paths between sites. Exchange with the surface's atoms isn't covered. Every energy here is DFT's, but which sites a saddle joins, and the stability of each point in other directions, rest on that corrected potential.", "left_out": "The energies have no zero-point or thermal part, and no spin–orbit coupling. The cell is neutral, and the surface has no defects but those named."}, "known_errors": ["Against 87 measured barriers on flat faces, mostly of metals, r²SCAN+rVV10's median error is 26% (0.08 eV), more often too high than too low, which misses our mark of 20%. Between cases that share an adatom or a substrate and differ by over 0.1 eV, it has the right order in 169 of 186 pairs, with a mean error of 47% of the mean difference. The measurements have errors too, and those of different laboratories sometimes differ severalfold. Only 9 of them aren't on metals (Ge(001), Si(001), TiO2(110), graphene), and there the median error is 31% (0.09 eV), or 26% in PBEsol.", "Against 26 measured adsorption energies of metal atoms, nearly all on metals, r²SCAN+rVV10's median error is 26% (0.53 eV; always guessing the measured median gives 15%), and it binds too strongly in 21. That misses our mark of 10%.", "A harder search from other starts, begun on another potential, was made for 19 random cases of this sort (4 slower ones, on the less symmetric faces above all, had not ended, and may do worse). It changed 1 of 18 barriers by over 0.03 eV (+0.12 eV), and 3 more had a value in only one of the searches. Rearranged structures are only met by chance, and it met one over 0.1 eV below the usual search's lowest in 4 of those cases. In one its lowest site was 0.1 eV (3%) lower.", "Thicker or wider slabs of this sort weren't tried with an adatom."], "meanings": "An adsorption energy is from the clean slab and the free atom, and is negative where the atom binds. A barrier for hopping is the highest saddle on the lowest route that was found from the adatom's lowest site to a copy of it, less that site's energy. A structure counts as rearranged, and not as a site, if an atom of the slab has left its place, or if the adatom lies over 2 Å below where it would touch the slab from above (by covalent radii).", "energies_eV": {"barrier for hopping, in the easiest direction": {"r²SCAN+rVV10": 0.425, "rev-vdW-DF2": 0.417, "RPBE": 0.39}, "adsorption energy": {"r²SCAN+rVV10": -4.183, "rev-vdW-DF2": -4.258, "RPBE": -3.481}}, "agreement_between_methods": ["The barrier for hopping spans 0.035 eV among these 3 methods, or 9% of their mean size.", "The adsorption energy spans 0.777 eV among these 3 methods, or 20% of their mean size.", "They agree on the sign of each energy that more than one of them gives."], "rates_per_second": {"about": "At 25, 100, 250 and 400 °C, for crossing one copy of that saddle from the site that its barrier counts from, by transition-state theory with no tunnelling or recrossing. Every method takes r²SCAN+rVV10's prefactors, which treat the adatom alone, on a held slab, as a quantum harmonic oscillator. The prefactors haven't been checked against measurements, and an error of 0.1 eV in a barrier changes a rate 49-fold at 25 °C and 5.6-fold at 400 °C.", "hopping, in the easiest direction": {"prefactor": "1.2e12, 1.2e12, 1.2e12, 1.2e12 (from vibrations of 1.2, 2.2 and 4.0 THz at the site, and 2.0 and 4.0 THz across the saddle)", "r²SCAN+rVV10": "7.9e4, 2.2e6, 9.7e7, 8.0e8", "rev-vdW-DF2": "1.1e5, 2.8e6, 1.2e8, 9.1e8", "RPBE": "3.1e5, 6.5e6, 2.1e8, 1.5e9", "fastest_over_slowest": "3.9, 3, 2.2, 1.8"}}, "routes_in_r²SCAN+rVV10": {"barrier for hopping, in the easiest direction": "Routes of this height span the whole plane. On the corrected potential one of them has 2 moves, of 1.8 and 1.1 Å, and advances by (0.0, 2.9) Å."}, "sites_and_saddles_in_r²SCAN+rVV10": {"lowest site": {"nearest_neighbours_A": "1 W at 2.76, 1 W at 2.77, 1 W at 3.29", "height_over_the_clean_slab's_outermost_atom_A": 2.31, "most_displaced_atom_of_the_slab": "W, by 0.10 Å", "adatom's_Bader_charge_e": -0.22, "adatom's_Hirshfeld_moment_muB": 0.0, "change_in_the_work_function_eV": -0.35, "atoms_around_the_adatom_A": "Bi 0.00 0.00 0.00; W -1.45 0.58 -2.28; W 1.23 -0.97 -2.28; W 1.18 2.04 -2.30; W -1.36 -2.36 -2.29; C 0.31 0.54 -3.61"}, "saddle of the hop": {"energy_over_the_lowest_site_eV": 0.425, "nearest_neighbours_A": "1 W at 2.69, 1 W at 3.04, 1 W at 3.05", "height_over_the_clean_slab's_outermost_atom_A": 2.35, "most_displaced_atom_of_the_slab": "W, by 0.09 Å", "adatom's_Bader_charge_e": -0.2, "adatom's_Hirshfeld_moment_muB": 0.0, "change_in_the_work_function_eV": -0.36, "adatom's_rough_share_of_the_motion_along_the_path": 0.94, "atoms_around_the_adatom_A": "Bi 0.00 0.00 0.00; W -0.67 1.17 -2.33; W -0.59 -1.87 -2.33; W 1.92 -0.41 -2.33; W -3.17 -0.37 -2.34; W 1.91 2.56 -2.34; C -1.45 -0.37 -3.67; C 1.06 1.08 -3.67"}}, "clean_surface": {"work_function_eV": {"r²SCAN+rVV10": 5.18, "rev-vdW-DF2": 5.11, "RPBE": 4.81}, "top_layer's_d_band_centre_from_the_Fermi_level_eV": {"r²SCAN+rVV10": {"W": 0.45}}}, "free_atom": {"moment_muB": {"r²SCAN+rVV10": 3.0, "rev-vdW-DF2": 3.0, "RPBE": 3.0}}, "run_times": ["r²SCAN+rVV10 relaxation of a clean slab (84 atoms): 477 s on 16 vCPUs (Intel Xeon).", "search for sites and paths on the learned potential PET-MAD-S v1.6.0 (85 atoms): 139 s on 8 vCPUs (AMD EPYC).", "r²SCAN+rVV10 single points that steer the search in the DFT code, 2 runs (85 atoms): 12 to 19 s each on one H100.", "search for sites and paths on the learned potential PET-OMAD-S v1.0.0, corrected to the DFT points so far, 3 runs (85 atoms): 78 to 124 s each on 8 vCPUs (AMD EPYC, Intel Xeon).", "r²SCAN+rVV10 points that settle a minimum, and its search for lower states, in the DFT code (85 atoms): 55 s on one H100.", "r²SCAN+rVV10 points that settle a saddle, and its search for lower states, in the DFT code (85 atoms): 48 s on one H100.", "r²SCAN+rVV10 single point of a clean slab, with the search for lower states, in the DFT code (84 atoms): 567 s on 16 vCPUs (AMD EPYC).", "r²SCAN+rVV10 states of a free atom in the DFT code (1 atoms): 44 s on 8 vCPUs (AMD EPYC).", "r²SCAN+rVV10 single points for the adatom's vibrations in the DFT code, 2 runs (85 atoms): 31 to 36 s each on one H100.", "rev-vdW-DF2 relaxation of a clean slab, 2 runs (84 atoms): 36 to 369 s each on 16 vCPUs (AMD EPYC).", "rev-vdW-DF2 single point of a clean slab, with the search for lower states, in the DFT code (84 atoms): 295 s on 16 vCPUs (AMD EPYC).", "rev-vdW-DF2 states of a free atom in the DFT code (1 atoms): 22 s on 8 vCPUs (AMD EPYC).", "rev-vdW-DF2 points that settle a minimum, and its search for lower states, in the DFT code (85 atoms): 42 s on one H100.", "rev-vdW-DF2 points that settle a saddle, and its search for lower states, in the DFT code (85 atoms): 53 s on one H100.", "RPBE relaxation of a clean slab, 2 runs (84 atoms): 22 to 275 s each on 16 vCPUs (AMD EPYC).", "RPBE single point of a clean slab, with the search for lower states, in the DFT code (84 atoms): 259 s on 16 vCPUs (AMD EPYC).", "RPBE states of a free atom in the DFT code (1 atoms): 14 s on 8 vCPUs (AMD EPYC).", "RPBE points that settle a minimum, and its search for lower states, in the DFT code (85 atoms): 33 s on one H100.", "RPBE points that settle a saddle, and its search for lower states, in the DFT code (85 atoms): 37 s on one H100."]}